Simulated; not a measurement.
{"formula": "ZnSnAs2", "space_group": "I-42d", "property": "relaxed structure and formation energy", "method": {"name": "r²SCAN+rVV10", "program": "dft", "known_error": "On compounds with a large volume per atom in our tests, it missed measured formation enthalpies by 0.06 eV per atom and volumes by 1.7% on average. Its competing phases and elements may have used one too. Put on one zero, their energies agreed within 0.13 meV per atom in nine of ten, but about one magnetic run in fifty ended in another state."}, "notes": ["A learned potential took the relaxation's first steps, and DFT finished it. No distortion of lower symmetry was looked for, except any that an order of spins or orbitals brings, so the crystal may be unstable against one.", "The values with spin–orbit coupling rest on a further run, with no atom moved. All the others leave it out.", "The hull is built from a list of measured and predicted phases of these elements, in the same method. Most of those were relaxed by a learned potential and then loosely by DFT, which in a few left the potential's cell as it was.", "With spin–orbit coupling a gap in r²SCAN+rVV10 is usually too narrow, so it needn't be nearer the real one than the gap without."], "caution": "Some of these results are doubtful; see the notes after them.", "structure": {"cell": {"a": 5.838, "c": 11.718}, "sites": [["Zn", "4a", 0, 0, 0], ["Sn", "4b", 0, 0, 0.5], ["As", "8d", 0.2261, 0.25, 0.125]], "relaxed_in": "r²SCAN+rVV10", "before_relaxation": {"source": "a measured one from the Crystallography Open Database", "space_group": "I-42d", "cell": {"a": 5.851, "c": 11.702}, "sites": [["Zn", "4a", 0, 0, 0], ["Sn", "4b", 0, 0, 0.5], ["As", "8d", 0.237, 0.25, 0.125]]}}, "values": {"formation_energy_eV_per_atom": -0.249, "energy_above_hull_meV_per_atom": 0, "cohesive_energy_eV_per_atom": 3.07, "band_gap_eV": 0.38, "gap_is_direct": true, "least_direct_gap_eV": 0.38, "density_g_per_cm3": 5.55, "volume_Å3_per_atom": 24.96, "magnetic_order": "none", "formation_energy_with_spin_orbit_eV_per_atom": -0.247, "band_gap_with_spin_orbit_eV": 0.27, "least_direct_gap_with_spin_orbit_eV": 0.27, "dimensions_of_bonding": 3, "is_polar": false, "nearest_neighbours_Å": {"Zn–As": 2.45, "Sn–As": 2.61}, "neighbours": {"Zn": "4 As at 2.45 Å [ZnAs₄ tetrahedron]", "Sn": "4 As at 2.61 Å [SnAs₄ tetrahedron]", "As": "2 Zn at 2.45 Å and 2 Sn at 2.61 Å"}, "lowest_mixture_of_other_formulas": [{"formula": "Sn4As3", "space_group": "R-3m", "share_of_atoms": 0.438, "formation_energy_eV_per_atom": -0.087, "structure_is_from": "the Materials Project"}, {"formula": "ZnAs2", "space_group": "P2_1/c", "share_of_atoms": 0.328, "formation_energy_eV_per_atom": -0.201, "structure_is_from": "the Materials Project"}, {"formula": "Zn3As2", "space_group": "I4_1/acd", "share_of_atoms": 0.234, "formation_energy_eV_per_atom": -0.199, "structure_is_from": "the Materials Project"}], "energy_above_that_mixture_meV_per_atom": -98}, "measured": ["Measured at an unlisted temperature: a = 5.851 Å and c = 11.702 Å (Pfister, Acta Crystallographica 16, 153, 1963; COD 2310651). The relaxed volume is 0.3% smaller. In the measured cell, the relaxed fractional coordinates put every atom within 0.07 Å of its measured place.", "The measured band gap is 0.75 eV, at an unstated temperature, taken here to be of the form with space group I-42d (quoted by Ghosh et al., arXiv:2401.16805, 2024).", "A measured gap includes the effects of vibrations and of spin–orbit coupling, which usually narrow it, and an optical one is lower again by the exciton's binding. Where the gap is indirect, a value that isn't said to be direct or indirect may be the lowest direct gap.", "Measured: band gap 0.7 eV (polycrystal, thermal gap from Arrhenius slope of high-temperature conductivity).", "Measured: band gap 0.73 eV.", "Measured: band gap 0.75 eV.", "Measured: density 5.53 g/cm³ (chalcopyrite, pycnometric).", "Measured: density 5.53 g/cm³ (298 K, pycnometry).", "Measured: formation enthalpy -58.6 kJ/mol.", "Measured: formation enthalpy -58.6 kJ/mol, or -0.152 eV/atom.", "Measured: volume 25.04 Å³/atom (diffraction)."], "notes_on_the_results": {"notes": ["With a gap as narrow as this crystal's, r²SCAN+rVV10 can put the wrong valley lowest, as it does in Ge.", "Through its 4 As, Zn shares corners with 4 Zn (Zn–As–Zn 115°) and 8 Sn. Through its 4 As, Sn shares corners with 8 Zn and 4 Sn (Sn–As–Sn 105°).", "The formation energy is relative to hcp Zn, grey Sn and grey As.", "Another structure of this formula, one from the Materials Project in space group P-4m2, lies 3 meV per atom above the crystal, which counts as a tie, and has nearly the same volume.", "The relaxed crystal is itself among the listed phases, one from the Materials Project, and the Materials Project or the COD lists a sample in its space group.", "No moments survive from a start with parallel spins.", "The band gap is direct, at Γ.", "Spin–orbit coupling changes the gap by at most a third, and on average narrows the direct gaps by under a third of the least one, so the bands are taken not to be inverted by it.", "In r²SCAN+rVV10, a gap as narrow as this crystal's is often half the real one, or less."]}, "run_times": {"relaxation_and_ground_state": ["r²SCAN+rVV10 single point, 6 runs (8 atoms): from 6 s (75 k-points) to 12 s (75 k-points, spin-polarised) on 4 vCPUs (AMD EPYC), summing to 54 s.", "r²SCAN+rVV10 relaxation (8 atoms, 5×5×5 k-mesh, 5 steps): 11 s on 4 vCPUs (AMD EPYC).", "r²SCAN+rVV10 single point with band energies, 2 runs (8 atoms, 147 k-points): 7 s (bands at 3 k-points) and 15 s (bands at 70 k-points) on 4 vCPUs (AMD EPYC).", "r²SCAN+rVV10+SOC single point with band energies, 2 runs (8 atoms, 75 k-points): 11 s (bands at 8 k-points) and 13 s (with a search for the band edges over many further k-points) on 16 vCPUs (AMD EPYC).", "Together these used 12 vCPU-minutes."]}}